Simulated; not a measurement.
{"formula": "AuInSn", "space_group": "P4_2/mmc", "property": "band gap", "method": {"name": "HSE06, without phonons or spin–orbit coupling", "program": "dft", "known_error": "In our tests HSE06 closed several narrow gaps, of up to 0.3 eV, and an optical one of 0.75 eV. A zero can also be false where the real crystal has a lower symmetry."}, "notes": ["The remaining notes are on the crystal's structure and ground state.", "r²SCAN puts grey tin, the reference for Sn, about 0.1 eV per atom too far below white tin, the metal (against the real difference in Mehl et al., arXiv:2010.07168). So a metal's formation energy can be about 0.1 eV too high for each Sn atom, as our fit to measured intermetallics also finds, with a wide scatter. That changes its energy above the hull only where elemental Sn is a competing phase."], "values": {"band_gap_eV": 0.0, "band_gap_with_spin_orbit_eV": null}, "structure": {"cell": {"a": 4.705, "c": 6.627}, "sites": [["Au", "2c", 0, 0.5, 0], ["In", "2e", 0, 0, 0.25], ["Sn", "2f", 0.5, 0.5, 0.25]], "relaxed_in": "r²SCAN", "starting_structure": "a calculated one from the Alexandria database"}, "ground_state": {"method": "r²SCAN", "program": "dft", "energy_above_hull_meV_per_atom": 19, "band_gap_eV": 0.0, "band_gap_with_spin_orbit_eV": 0.0, "magnetic_order": "none"}, "notes_on_the_results": {"notes": ["HSE06 with spin–orbit coupling wasn't run, since so plain a metal would have no gap with it either."]}, "run_times": {"this_property": ["HSE06 single point with band energies (6 atoms, 108 k-points, bands at 4 k-points): 57 s on 16 vCPUs (AMD EPYC)."]}}